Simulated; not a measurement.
{"formula": "K2BiPuS4", "space_group": "P2/m", "property": "electric field gradients and quadrupole couplings", "method": {"name": "r²SCAN+rVV10", "program": "dft", "known_error": "In our tests on 74 crystals, none a known magnet or with a U, 83 quadrupole couplings lay typically 10% from the measured ones, but small ones can be far off, and in four salts with nearly degenerate d orbitals Fe's Mössbauer splittings were mostly 1.6 to 3 times too large."}, "notes": ["The gradients are for atoms at rest. Vzz is the tensor's principal value of largest size. A coupling is the size of eQVzz/h, for the isotope's tabulated quadrupole moment Q (Stone, IAEA, INDC(NDS)-0833, 2021, and for Bi arXiv:2503.19488). A site's number counts its element's sites in the structure's order. The gradients are calculated with harder PAW data than usual, which can change the gradients at elements other than Bi by about a tenth.", "Spin–orbit coupling is left out, which can move the gradients at and beside Bi and Pu. In our tests it moved some heavy elements' by next to nothing, and Bi's in Bi₂Se₃ by over half.", "The gradients are those of the magnetic state, whose order, uneven filling of the orbitals or slight distortion can give a site a gradient or an asymmetry that the structure's symmetry forbids. Where it makes a site's atoms differ, the largest is given. An NQR line leaves out the hyperfine field of that order, which would split it.", "The remaining notes are on the crystal's structure and ground state.", "A partly filled 5f shell has several states in r²SCAN, and a calculation can end in one that is up to 0.1 eV per atom above the lowest, with another gap and another ranking of the magnetic orders.", "r²SCAN puts the filled 5f levels of plutonium too high and the empty ones too low, so the real gap may be much wider than r²SCAN's.", "The ground state's two gaps alone don't show whether spin–orbit coupling has inverted the bands.", "With spin–orbit coupling a gap in r²SCAN+rVV10 is usually too narrow, unless the bands are inverted, so it needn't be nearer the real one than the gap without.", "r²SCAN+rVV10 can choose the wrong magnetic order, or give one to a crystal that really has none."], "caution": "The crystal's structure or ground state is in some doubt; see the notes after the results.", "values": {"sites": {"K1": {"Vzz_1e21_V_per_m2": -1.45, "asymmetry": 0.05, "isotope": "39K", "quadrupole_coupling_size_MHz": 2.11, "highest_NQR_line_MHz": 1.05}, "K2": {"Vzz_1e21_V_per_m2": -1.36, "asymmetry": 0.03, "isotope": "39K", "quadrupole_coupling_size_MHz": 1.99, "highest_NQR_line_MHz": 0.993}, "Bi": {"Vzz_1e21_V_per_m2": 5.3, "asymmetry": 0.74, "Vzz_axis": "at 45° to its shortest bond (to S)", "isotope": "209Bi", "quadrupole_coupling_size_MHz": 54.1, "highest_NQR_line_MHz": 8.6}, "Pu": {"Vzz_1e21_V_per_m2": null}, "S1": {"Vzz_1e21_V_per_m2": -5.5, "asymmetry": 0.22, "isotope": "33S", "quadrupole_coupling_size_MHz": 9.24, "highest_NQR_line_MHz": 4.66}, "S2": {"Vzz_1e21_V_per_m2": 5.98, "asymmetry": 0.21, "isotope": "33S", "quadrupole_coupling_size_MHz": 10.0, "highest_NQR_line_MHz": 5.06}}}, "structure": {"cell": {"a": 7.142, "b": 4.142, "c": 7.636, "beta": 108.17}, "sites": [["K", "1a", 0, 0, 0], ["K", "1e", 0.5, 0.5, 0], ["Bi", "1f", 0, 0.5, 0.5], ["Pu", "1g", 0.5, 0, 0.5], ["S", "2m", 0.2402, 0, 0.7112], ["S", "2n", 0.2671, 0.5, 0.2913]], "relaxed_in": "r²SCAN+rVV10", "starting_structure": "a calculated one from the Alexandria database"}, "ground_state": {"method": "r²SCAN+rVV10", "program": "dft", "energy_above_hull_meV_per_atom": 0, "magnetic_order": "antiferromagnetic"}, "notes_on_the_results": {"notes": ["In 10²¹ V/m², Vzz comes out as +13.2 (asymmetry 0.39) at Pu. That isn't given as a value, since the f shell may be partly filled, and this calculation can't be relied on for which of its orbitals are filled.", "By Löwdin's projections, Bi's p orbital along the axis of Vzz holds 0.67 electrons, and the two across it 0.71 each on average. These counts move charge from anions to cations, so they compare only between sites with like neighbours, and to about 0.03 electron. In our tests an imbalance of under 0.2 electron followed the gradient poorly.", "The remaining notes are on the crystal's structure and ground state.", "The ground state's moments on plutonium are the spins alone, without the orbital moments that spin–orbit coupling brings. The real moments on plutonium, and their order, may be quite different, or they may vanish."]}, "run_times": {"this_property": ["r²SCAN+rVV10 single point with electric field gradients (16 atoms, 105 k-points, spin-polarised, 800 eV cutoff): 6.8 min on 16 vCPUs (Intel Xeon).", "r²SCAN+rVV10 single point (16 atoms, 105 k-points, spin-polarised): 57 s on 16 vCPUs (Intel Xeon).", "Together these used 2.1 vCPU-hours."]}}